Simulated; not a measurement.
{"formula": "CaPtO3", "space_group": "Cmcm", "property": "electric field gradients and quadrupole couplings", "method": {"name": "r²SCAN", "program": "dft", "known_error": "In our tests on 74 crystals, 83 quadrupole couplings of various elements lay typically 10% from the measured ones, and within 25% four times in five, though small ones can be far off."}, "notes": ["The gradients are for atoms at rest. Vzz is the tensor's principal value of largest size. A coupling is the size of eQVzz/h, for the isotope's tabulated quadrupole moment Q (Stone, IAEA, INDC(NDS)-0833, 2021). A site's number counts its element's sites in the structure's order.", "Spin–orbit coupling is left out, which can move the gradients at and beside Pt. In our tests it moved some heavy elements' by next to nothing, and Bi's in Bi₂Se₃ by over half.", "The remaining notes are on the crystal's structure and ground state.", "The measured crystal that matches it was made under high pressure, and may be only metastable at normal pressure.", "In our tests on compounds of Rh, Ir, Pd, Pt or Au with oxygen or a halogen, the gap in r²SCAN was typically 30 to 50% narrower than HSE06's, which may itself be too wide."], "caution": "Some of these results are doubtful; see the notes after them.", "values": {"sites": {"Ca": {"Vzz_1e21_V_per_m2": 1.25, "asymmetry": 0.78, "isotope": "43Ca", "quadrupole_coupling_size_MHz": 1.23, "highest_NQR_line_MHz": 0.247}, "Pt": {"Vzz_1e21_V_per_m2": null}, "O1": {"Vzz_1e21_V_per_m2": -14.5, "asymmetry": 0.94, "Vzz_axis": "along a", "isotope": "17O", "quadrupole_coupling_size_MHz": 9.0, "highest_NQR_line_MHz": 2.41}, "O2": {"Vzz_1e21_V_per_m2": -14.5, "asymmetry": 0.45, "Vzz_axis": "at 89° to its shortest bond (to Pt)", "isotope": "17O", "quadrupole_coupling_size_MHz": 8.98, "highest_NQR_line_MHz": 2.6}}}, "structure": {"cell": {"a": 3.142, "b": 9.89, "c": 7.35}, "sites": [["Ca", "4c", 0, 0.2496, 0.25], ["Pt", "4a", 0, 0, 0], ["O", "4c", 0, 0.9169, 0.25], ["O", "8f", 0, 0.372, 0.5472]], "relaxed_in": "r²SCAN", "starting_structure": "a measured one from the Crystallography Open Database"}, "ground_state": {"method": "r²SCAN", "program": "dft", "energy_above_hull_meV_per_atom": 0, "magnetic_order": "none"}, "notes_on_the_results": {"notes": ["In 10²¹ V/m², Vzz comes out as +17.4 (asymmetry 0.98) at Pt. That isn't given as a value, since it's what is left of large parts that cancel, on which our codes have disagreed.", "By Löwdin's projections, O1's p orbital along the axis of Vzz holds 1.86 electrons, and the two across it 1.55 each on average; O2's p orbital along the axis of Vzz holds 1.86 electrons, and the two across it 1.54 each on average. These counts move charge from anions to cations, so they compare only between sites with like neighbours, and to about 0.03 electron. They can explain a change of tens of percent in a gradient, but no smaller one.", "Where the asymmetry is near 1, Vzz's sign and axis say little."]}, "run_times": {"this_property": ["r²SCAN single point with electric field gradients (10 atoms, 400 k-points): 6 s on 4 vCPUs (AMD EPYC).", "r²SCAN single point (10 atoms, 400 k-points): 9 s on 4 vCPUs (AMD EPYC).", "Together these used 60 vCPU-seconds."]}}